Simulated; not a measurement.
{"formula": "Mg2HfPt9", "space_group": "P4/mmm", "property": "electric field gradients and quadrupole couplings", "method": {"name": "r²SCAN", "program": "dft", "known_error": "These runs use's own PAW data, which differ from the ground state's."}, "notes": ["The gradients are for atoms at rest. Vzz is the tensor's principal value of largest size. A coupling is the size of eQVzz/h, for the isotope's tabulated quadrupole moment Q (Stone, IAEA, INDC(NDS)-0833, 2021). A site's number counts its element's sites in the structure's order.", "Spin–orbit coupling is left out, which can move the gradients at and beside Hf and Pt. In our tests it moved some heavy elements' by next to nothing, and Bi's in Bi₂Se₃ by over half."], "caution": "Some of these results are doubtful; see the notes after them.", "structure": {"cell": {"a": 3.96, "c": 11.824}, "sites": [["Mg", "2g", 0, 0, 0.3376], ["Hf", "1a", 0, 0, 0], ["Pt", "1c", 0.5, 0.5, 0], ["Pt", "2e", 0, 0.5, 0.5], ["Pt", "2h", 0.5, 0.5, 0.3345], ["Pt", "4i", 0, 0.5, 0.1688]], "relaxed_in": "r²SCAN", "starting_structure": "a calculated one from the Alexandria database"}, "values": {"sites": {"Mg": {"Vzz_1e21_V_per_m2": 0.09, "asymmetry": 0.0, "isotope": "25Mg", "quadrupole_coupling_size_MHz": 0.425, "highest_NQR_line_MHz": 0.128}, "Hf": {"Vzz_1e21_V_per_m2": -1.89, "asymmetry": 0.0, "isotope": "177Hf", "quadrupole_coupling_size_MHz": 154, "highest_NQR_line_MHz": 33.0}, "Pt1": {"Vzz_1e21_V_per_m2": -10.7, "asymmetry": 0.0, "Vzz_axis": "along c"}, "Pt2": {"Vzz_1e21_V_per_m2": 5.23, "asymmetry": 0.86, "Vzz_axis": "at right angles to c"}, "Pt3": {"Vzz_1e21_V_per_m2": -3.62, "asymmetry": 0.0, "Vzz_axis": "along c"}, "Pt4": {"Vzz_1e21_V_per_m2": -6.78, "asymmetry": 0.03, "Vzz_axis": "at right angles to c"}}}, "ground_state": {"method": "r²SCAN", "program": "dft", "energy_above_hull_meV_per_atom": 6, "magnetic_order": "none"}, "notes_on_the_results": {"notes": ["At Pt2, a coarser mesh of k-points changes the gradient by 7%.", "By Löwdin's projections in the DFT code, Pt1's d orbitals hold 8.95 electrons, and dxy + dx²−y² − (dxz + dyz)/2 − dz² is 0.00, with z along the axis of Vzz; Pt2's d orbitals hold 9.09 electrons, and dxy + dx²−y² − (dxz + dyz)/2 − dz² is −0.08, with z along the axis of Vzz; Pt4's d orbitals hold 9.01 electrons, and dxy + dx²−y² − (dxz + dyz)/2 − dz² is +0.08, with z along the axis of Vzz. These counts move charge from anions to cations, so they compare only between sites with like neighbours, and to about 0.03 electron. A positive imbalance makes Vzz more positive, but uneven p orbitals, which aren't counted, often outweigh it.", "The gradient at Pt1, Pt2, Pt3 and Pt4 is what is left of large parts that cancel.", "At Mg and Hf, a coarser mesh of k-points may change the gradient by up to a quarter, or by 0.04 × 10²¹ V/m² where it is small.", "We haven't compared a gradient at Pt1, Pt2, Pt3 and Pt4 with measurement, so the known error doesn't cover it.", "Where the asymmetry is near 1, Vzz's sign and axis say little."]}, "run_times": {"this_property": ["r²SCAN single point with electric field gradients (12 atoms, 1,014 k-points): 52 s on 4 vCPUs (Intel Xeon).", "r²SCAN single point with electric field gradients on a coarser k-mesh as a check (12 atoms, 486 k-points): 50 s on 4 vCPUs (Intel Xeon).", "r²SCAN single point (12 atoms, 486 k-points): 66 s on 4 vCPUs (Intel Xeon).", "Together these used 11 vCPU-minutes."]}}